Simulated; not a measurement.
{"material": "amorphous SiO₂/largely crystalline HfO₂ with an oxide layer of 75% Ge and 25% Be", "family": "dipole layers between amorphous silica and largely crystalline hafnia", "design": {"dopant": "Ge", "codopant": "Be", "share": 25}, "added_cations_1e14_per_cm2": {"Be": 1.81, "Ge": 5.44}, "method": "Learned potentials made this structure. NEP89 quenched the two films, and PET-MAD relaxed them, and then, with every mass set to 25 u, melted the middle of the stack at 5000 K, held it at 3200 K for 4.5 ps, cooled it to 1400 K in 9 ps and then to 100 K, and relaxed it. r²SCAN at 500 eV (PAW, Γ point, dipole correction) then relaxed it for up to 12 steps, towards 0.12 eV/Å. Atoms tagged 0 stayed where the potentials put them, and those tagged 2 moved as one body. The undoped stacks' and crystalline oxides' values were calculated beforehand in the DFT code, with the same PAW files. A threshold shift is the vacuum step of a blank, which is the same stack with a layer of HfO₂, less this stack's.", "check_against_measurements": "This method missed its check: for six elements, differences between mean shifts were 0.32 V off, where 0.25 was allowed and predicting no change gives 0.44. That supports a large change's direction, and not its size. The other quantities are unchecked. No measured shift was compared for Be. No measured shift was compared for Ge.", "limits": "There is no silicon channel, gate metal or fixed charge, and the layer was put at the interface by hand. The potentials have no explicit long-range electrostatics. PET-MAD's energies favour large dipoles more than r²SCAN's do, so it probably exaggerates differences between layers. The slab's free faces can set its gap. The melt's height is fixed by an assumed volume for each oxide, which the added thickness mostly repeats.", "note": "This is one small glass. Its step scatters from glass to glass by 0.6 to 1.2 V, depending on the layer, so only the mean of many is a prediction. A state's shares are as the DFT code divides it among the atoms, and another division would give other shares.", "zero_of_the_shifts": "The blank only adds HfO₂ to HfO₂, which should shift nothing, yet its vacuum step lies 0.26 ± 0.05 V from that of the stack with no layer, for an unknown cause. So the zero of these shifts is unsure by about that much, and those from the blank were mostly more negative than the measured ones. This layer's mean shift is negative from the blank and positive from the stack with no layer, so the calculation doesn't show which way it moves a threshold.", "threshold_shift_of_all_cells_V": {"mean": -0.013, "standard_error": 0.083, "cells": 125, "mean_from_the_stack_with_no_layer": 0.26}, "r2SCAN": {"vacuum_step_hafnia_less_silica_eV": -1.5, "slab_gap_eV": 3.343, "highest_filled_state_shares": {"O": 0.94, "Si": 0.0, "Hf": 0.03, "Ge": 0.01, "Be": 0.01}, "lowest_empty_state_shares": {"O": 0.52, "Si": 0.01, "Hf": 0.29, "Ge": 0.17, "Be": 0.0}, "threshold_shift_V": 0.149, "largest_force_left_eV_per_angstrom": 0.47, "dopants": {"Be": {"effective_coordination_number": 3.34, "oxygen_bond_angstrom": 1.588, "share_of_its_oxygens_on_Si": 0.14, "share_of_its_oxygens_on_Hf": 0.57}, "Ge": {"effective_coordination_number": 4.01, "oxygen_bond_angstrom": 1.783, "share_of_its_oxygens_on_Si": 0.18, "share_of_its_oxygens_on_Hf": 0.68}}, "Si_O_Si_bridges": 45, "oxygens_on_one_Si": 6, "O_O_bonds": 0}, "structure_from_the_learned_potentials": {"cell_angstrom": [10.5, 10.5, 29.0], "elements": "O O O O Si O O Si O Si O Si O O O O O Si Si O O Si Si Si O Si O O O Si O O O Si Si O O O Si O Si O O Si O Si O O Si O O O O O Si O O O O O O Si O Si Si O O O Si O O Si O O Hf O O O O O Hf O Hf Hf O O O Hf Hf O Hf Hf O O Hf Hf O O O O O O O O O Hf O O Hf Hf O O O O O O O Hf O O O Hf Hf Hf O Hf Hf O O O Hf O O O Hf O O O Hf O Hf O Hf O O O O O Ge Ge O Ge O Be Ge Be Ge O O O O Ge O O O O", "tags": "1110101011001110101010100111111101010000011100000000000110011100111100011122121222121121222221111111221212212122121121211121112222122112211121221111111111111111111111", "positions_angstrom": [[2.652, 6.17, 11.651], [7.709, 8.152, 10.008], [9.61, 2.734, 12.087], [5.884, 2.443, 5.759], [0.237, 3.014, 10.961], [0.564, 1.267, 5.674], [7.164, 1.589, 12.288], [8.22, 1.629, 8.559], [8.885, 6.044, 9.552], [3.757, 5.48, 10.727], [4.979, 0.571, 7.525], [3.121, 4.092, 7.942], [6.755, 9.429, 11.939], [0.736, 9.339, 10.231], [1.271, 8.208, 12.555], [8.508, 2.124, 5.52], [9.322, 9.052, 11.888], [9.2, 8.319, 6.137], [1.494, 8.241, 9.284], [8.0, 7.351, 5.531], [5.643, 0.685, 10.291], [5.835, 0.018, 8.778], [7.901, 8.357, 11.608], [1.862, 1.843, 9.037], [3.276, 1.653, 5.891], [4.432, 7.802, 9.292], [8.268, 2.175, 10.058], [3.182, 4.962, 9.3], [10.484, 6.026, 11.824], [1.36, 6.596, 12.534], [10.442, 4.213, 9.936], [0.912, 6.75, 9.556], [7.012, 6.582, 7.808], [10.312, 5.788, 10.221], [3.934, 6.487, 6.429], [3.028, 8.415, 9.79], [9.583, 1.3, 7.756], [5.411, 6.386, 5.735], [4.66, 1.943, 6.709], [0.157, 7.94, 5.487], [6.974, 6.236, 6.206], [0.768, 0.233, 12.741], [3.073, 1.989, 10.162], [8.058, 2.719, 11.575], [1.915, 0.639, 7.945], [9.534, 1.0, 6.153], [1.792, 3.168, 8.074], [2.84, 7.321, 5.57], [8.152, 7.243, 8.768], [7.395, 0.229, 8.371], [2.162, 9.77, 5.684], [4.149, 7.168, 7.871], [7.429, 4.682, 5.888], [3.195, 5.057, 6.654], [1.643, 8.293, 6.067], [3.119, 2.133, 12.995], [4.875, 6.622, 10.357], [9.048, 9.944, 5.886], [7.467, 2.858, 7.801], [7.443, 4.211, 11.758], [4.176, 4.065, 11.464], [6.151, 0.398, 11.834], [4.41, 3.12, 7.798], [1.981, 0.748, 6.3], [3.058, 2.885, 11.538], [0.564, 1.744, 10.007], [5.487, 8.97, 9.009], [1.569, 3.476, 11.746], [7.337, 3.072, 6.193], [9.196, 7.953, 7.74], [1.437, 8.235, 7.664], [0.403, 9.391, 11.861], [4.02, 0.291, 19.105], [0.076, 0.627, 15.898], [2.192, 0.413, 23.085], [0.44, 6.812, 23.509], [4.029, 5.708, 19.065], [2.196, 9.66, 21.5], [6.818, 0.666, 19.197], [5.693, 9.667, 21.497], [9.192, 0.414, 23.083], [5.693, 7.14, 21.698], [9.268, 9.722, 19.418], [5.692, 0.417, 23.081], [7.55, 8.632, 19.837], [0.154, 3.241, 19.491], [5.692, 1.89, 21.691], [5.448, 4.259, 19.288], [7.444, 8.254, 21.981], [7.443, 4.372, 23.454], [5.692, 5.667, 23.086], [0.444, 3.0, 21.983], [3.944, 4.371, 23.457], [0.646, 0.443, 19.64], [0.435, 6.819, 18.137], [1.576, 4.873, 15.553], [0.344, 8.441, 19.825], [1.893, 5.414, 17.506], [2.278, 7.88, 18.179], [8.68, 3.352, 17.495], [0.443, 4.37, 23.454], [9.193, 7.135, 21.688], [0.853, 5.803, 19.737], [7.446, 6.814, 23.508], [0.924, 3.087, 14.937], [7.444, 3.004, 21.98], [2.193, 7.133, 21.695], [5.499, 0.709, 16.51], [3.942, 8.252, 21.985], [7.275, 1.741, 17.659], [7.443, 9.622, 23.456], [0.441, 9.619, 23.451], [7.445, 3.509, 19.754], [2.193, 1.883, 21.693], [5.567, 2.793, 14.673], [5.663, 8.716, 17.574], [3.941, 6.812, 23.513], [8.355, 5.438, 16.309], [9.194, 1.886, 21.693], [7.8, 7.202, 15.977], [3.89, 3.272, 19.919], [2.202, 4.456, 19.239], [3.942, 3.003, 21.982], [2.219, 9.595, 19.297], [3.99, 8.331, 19.87], [0.535, 1.574, 18.026], [2.192, 5.663, 23.086], [5.692, 4.418, 21.499], [3.942, 1.563, 23.509], [3.944, 9.621, 23.458], [3.775, 1.432, 17.488], [7.442, 1.564, 23.506], [9.19, 9.663, 21.498], [5.718, 5.439, 13.777], [5.729, 9.54, 19.394], [9.194, 4.412, 21.497], [0.443, 1.561, 23.512], [6.309, 4.808, 16.596], [1.306, 1.293, 14.368], [7.83, 0.012, 16.477], [9.192, 5.666, 23.08], [3.572, 4.528, 15.504], [0.444, 8.249, 21.98], [2.195, 4.412, 21.501], [8.37, 4.844, 14.391], [2.238, 2.802, 17.863], [2.056, 0.251, 17.583], [8.96, 5.747, 18.532], [6.228, 9.598, 16.197], [7.347, 5.372, 13.099], [7.7, 7.037, 12.563], [9.065, 4.113, 19.177], [5.016, 0.413, 13.004], [3.511, 7.186, 18.883], [4.442, 1.625, 14.095], [7.782, 8.161, 14.789], [9.436, 9.734, 16.078], [9.13, 0.967, 18.347], [10.37, 5.883, 16.304], [9.871, 8.85, 17.557], [5.413, 2.743, 17.966], [5.27, 4.51, 15.215], [6.398, 8.929, 14.664], [9.158, 8.929, 14.623], [3.194, 1.12, 15.288], [1.534, 6.037, 14.009]]}, "structure_after_r2SCAN": {"cell_angstrom": [10.5, 10.5, 29.0], "elements": "O O O O Si O O Si O Si O Si O O O O O Si Si O O Si Si Si O Si O O O Si O O O Si Si O O O Si O Si O O Si O Si O O Si O O O O O Si O O O O O O Si O Si Si O O O Si O O Si O O Hf O O O O O Hf O Hf Hf O O O Hf Hf O Hf Hf O O Hf Hf O O O O O O O O O Hf O O Hf Hf O O O O O O O Hf O O O Hf Hf Hf O Hf Hf O O O Hf O O O Hf O O O Hf O Hf O Hf O O O O O Ge Ge O Ge O Be Ge Be Ge O O O O Ge O O O O", "tags": "1110101011001110101010100111111101010000011100000000000110011100111100011122121222121121222221111111221212212122121121211121112222122112211121221111111111111111111111", "positions_angstrom": [[2.702, 6.115, 11.662], [7.551, 8.02, 10.018], [9.579, 2.826, 12.05], [5.884, 2.443, 5.759], [0.264, 3.037, 10.969], [0.564, 1.267, 5.674], [7.113, 1.7, 12.278], [8.22, 1.629, 8.559], [8.957, 6.084, 9.549], [3.789, 5.438, 10.716], [4.979, 0.571, 7.525], [3.121, 4.092, 7.942], [7.038, 9.567, 11.868], [0.814, 9.454, 10.065], [1.402, 8.284, 12.365], [8.508, 2.124, 5.52], [9.456, 8.801, 11.593], [9.2, 8.319, 6.137], [1.564, 8.267, 9.257], [8.0, 7.351, 5.531], [5.651, 0.686, 10.283], [5.835, 0.018, 8.778], [7.95, 8.307, 11.559], [1.862, 1.843, 9.037], [3.276, 1.653, 5.891], [4.47, 7.781, 9.295], [8.276, 2.161, 10.05], [3.18, 4.955, 9.298], [10.539, 6.051, 11.847], [1.427, 6.675, 12.484], [10.553, 4.265, 9.962], [0.976, 6.802, 9.602], [7.012, 6.582, 7.808], [10.374, 5.833, 10.239], [3.934, 6.487, 6.429], [3.081, 8.412, 9.802], [9.583, 1.3, 7.756], [5.411, 6.386, 5.735], [4.66, 1.943, 6.709], [0.157, 7.94, 5.487], [6.974, 6.236, 6.206], [0.646, 0.258, 12.494], [3.084, 1.962, 10.133], [8.036, 2.78, 11.524], [1.915, 0.639, 7.945], [9.534, 1.0, 6.153], [1.792, 3.168, 8.074], [2.84, 7.321, 5.57], [8.152, 7.243, 8.768], [7.395, 0.229, 8.371], [2.162, 9.77, 5.684], [4.149, 7.168, 7.871], [7.429, 4.682, 5.888], [3.195, 5.057, 6.654], [1.643, 8.293, 6.067], [3.237, 1.962, 12.914], [4.907, 6.584, 10.342], [9.048, 9.944, 5.886], [7.467, 2.858, 7.801], [7.39, 4.278, 11.568], [4.206, 4.018, 11.439], [6.213, 0.422, 11.807], [4.41, 3.12, 7.798], [1.981, 0.748, 6.3], [3.114, 2.815, 11.532], [0.557, 1.78, 9.994], [5.491, 8.971, 8.987], [1.603, 3.362, 11.824], [7.337, 3.072, 6.193], [9.196, 7.953, 7.74], [1.437, 8.235, 7.664], [0.444, 9.382, 11.662], [3.989, -0.179, 18.764], [0.033, 0.386, 15.537], [2.147, -0.118, 22.582], [0.395, 6.28, 23.006], [3.92, 5.238, 18.624], [2.151, 9.128, 20.998], [6.847, 0.117, 18.644], [5.648, 9.136, 20.994], [9.146, -0.117, 22.58], [5.648, 6.609, 21.195], [9.132, 9.354, 18.937], [5.647, -0.114, 22.578], [7.489, 8.101, 19.345], [0.11, 2.768, 19.097], [5.647, 1.359, 21.188], [5.432, 3.858, 18.735], [7.398, 7.722, 21.478], [7.398, 3.84, 22.951], [5.647, 5.135, 22.583], [0.399, 2.468, 21.48], [3.899, 3.839, 22.954], [0.558, -0.054, 19.2], [0.325, 6.414, 17.872], [1.477, 4.748, 15.228], [0.236, 7.977, 19.341], [1.717, 4.993, 17.179], [2.193, 7.409, 17.752], [8.658, 3.024, 17.074], [0.398, 3.838, 22.951], [9.148, 6.604, 21.185], [0.738, 5.313, 19.41], [7.401, 6.282, 23.005], [0.795, 2.99, 14.642], [7.398, 2.472, 21.477], [2.148, 6.601, 21.192], [5.258, 0.368, 15.802], [3.896, 7.72, 21.482], [7.334, 1.419, 17.23], [7.398, 9.09, 22.953], [0.396, 9.088, 22.948], [7.406, 2.977, 19.269], [2.148, 1.351, 21.19], [5.555, 2.73, 14.582], [5.571, 8.445, 17.019], [3.895, 6.281, 23.01], [8.265, 5.168, 16.084], [9.149, 1.354, 21.19], [7.712, 6.854, 15.485], [3.876, 2.77, 19.369], [2.138, 4.0, 18.84], [3.897, 2.472, 21.48], [2.165, 9.131, 18.837], [3.968, 7.821, 19.371], [0.515, 1.127, 17.609], [2.147, 5.132, 22.583], [5.647, 3.887, 20.996], [3.897, 1.031, 23.006], [3.899, 9.09, 22.955], [3.724, 1.076, 17.25], [7.396, 1.033, 23.003], [9.145, 9.132, 20.995], [5.663, 5.412, 13.738], [5.702, 9.041, 18.893], [9.148, 3.881, 20.994], [0.397, 1.029, 23.009], [6.091, 4.666, 16.65], [1.291, 1.252, 14.072], [7.727, -0.213, 15.949], [9.147, 5.134, 22.577], [3.468, 4.424, 15.248], [0.398, 7.718, 21.477], [2.15, 3.88, 20.998], [8.198, 4.421, 14.209], [2.153, 2.375, 17.49], [2.044, -0.189, 17.2], [8.842, 5.346, 18.254], [6.134, 9.315, 15.636], [7.265, 5.281, 13.016], [7.731, 7.026, 12.646], [9.042, 3.688, 18.834], [5.098, 0.268, 12.971], [3.433, 6.707, 18.411], [4.518, 1.384, 14.166], [7.726, 7.794, 14.25], [9.361, 9.493, 15.621], [9.088, 0.642, 17.941], [10.224, 5.665, 16.0], [9.732, 8.585, 17.104], [5.446, 2.27, 17.498], [5.176, 4.39, 15.11], [6.326, 8.555, 14.175], [9.103, 8.652, 14.194], [3.032, 1.058, 15.144], [1.572, 6.239, 14.0]]}, "run_times": ["melt and quench of 2 cells with the learned potential PET-MAD, 64 runs (166 atoms): 2,776 to 7,722 s each on 4 vCPUs (AMD EPYC, Intel Xeon).", "r²SCAN relaxation, 128 runs (166 atoms): 108 to 814 s each on 16 vCPUs (AMD EPYC, Intel Xeon).", "HSE06 single point, 4 runs (166 atoms): 473 to 689 s each on 16 vCPUs (AMD EPYC)."]}